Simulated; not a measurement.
{"formula": "Zr3Rh5Si2", "space_group": "P4/mbm", "property": "optical response and colour of a metal", "method": {"name": "r²SCAN", "program": "dft", "known_error": "In our tests on 21 metals, its reflectance near 633 nm missed the measured one by 4 percentage points in the median, but by 19 to 28 in copper, TiN and AuAl₂, and in an earlier test by 38 in VN."}, "notes": ["The spectrum is that of independent particles, without local fields or spin–orbit coupling. The free electrons' damping isn't calculated, but taken as 0.1 eV. The transitions between bands are smeared by 0.1 eV, and their lifetimes, which would smooth peaks and dips, are left out.", "A reflectance is a flat surface's at normal incidence, and the colour is that of its mirror reflection in daylight. They and ε are means over polarisations. The film is free-standing and has that mean ε, and the sunlight is AM1.5G. The sphere is far smaller than the wavelength, and a value for a range is a mean over photon energy.", "The lowest plasmon is taken as the first energy at which ε₁ rises through zero with an ε₂ under 2, or under 5 if that zero is sharp. The strongest peak of energy loss can lie far higher. Over 8 eV ε₁ often grazes zero, so the plasmon can be many eV wide, and another zero could have counted. Its energy hasn't been tested against measurement."], "structure": {"cell": {"a": 9.355, "c": 3.636}, "sites": [["Zr", "2a", 0, 0, 0], ["Zr", "4g", 0.173, 0.673, 0], ["Rh", "2c", 0, 0.5, 0.5], ["Rh", "8j", 0.0697, 0.2129, 0.5], ["Si", "4g", 0.376, 0.876, 0]], "relaxed_in": "r²SCAN", "starting_structure": "a calculated one from the Alexandria database"}, "values": {"unscreened_plasma_energy_of_free_electrons_eV": 3.95, "least_unscreened_plasma_energy_over_polarisations_eV": 2.0, "polarisation_of_plasmon_and_onset": "along c", "lowest_plasmon_eV": 18.64, "interband_onset_eV": null, "reflectance_percent": {"450 nm": 50, "550 nm": 50, "633 nm": 48, "650 nm": 48}, "permittivity_at_633_nm": {"ε1": 8.2, "ε2": 18}, "interband_ε2": {"0.5 eV": 42, "0.75 eV": 34, "1 eV": 27, "1.25 eV": 21, "1.5 eV": 18, "2 eV": 18, "3 eV": 17, "5 eV": 11}, "colour_CIELAB": {"L*": 76, "a*": -2, "b*": 0, "C*": 2}, "sunlight_absorbed_by_an_opaque_piece_percent": 46, "daylight_through_a_10_nm_film_percent": 22, "width_of_hyperbolic_range_eV": 0.0, "absorption_of_a_small_sphere_in_water_um2_per_um3": {"400 to 700 nm": 11, "700 to 1350 nm": 5.7}, "mean_interband_ε2_from_800_to_2500_nm": 28}, "ground_state": {"method": "r²SCAN", "program": "dft", "energy_above_hull_meV_per_atom": 79, "magnetic_order": "none"}, "notes_on_the_results": {"notes": ["The free electrons' plasma energy is 3.95 eV (2.0 across c and 6.2 along c). The plasmon is given for light polarised along c, where the crystal conducts best. That polarisation's ε₁ first rises through zero at 1.59 eV, but with an ε₂ of 13 that is too damped to count as a plasmon. The lowest zero that is sharp, or has little loss, is the plasmon at 18.64 eV.", "For light polarised along c, the ε₂ of the transitions between bands is already over 1 at 0.3 eV, the lowest energy that is looked at, so no onset is given. A clear window, in which it stays under 1 just above the plasmon, is looked for only where the plasmon lies under 5 eV.", "The absorption of a small sphere of it in water has no strong, clear peak between 0.5 and 5 eV, but rises to 48 μm² per μm³ by 5 eV. The sphere's plasmon needs ε₁ near −3.5 and a small ε₂.", "From 0.31 eV to 1.58 eV, ε₁ is negative for one polarisation and positive for another, and that is the widest of several such stretches. But to count as hyperbolic it has to be larger in size than ε₂ in both, and no such range is 0.05 eV wide. Within that stretch it comes nearest at 1.45 eV, where ε is 9.2 + 22i across c and −5.5 + 13i along c."]}, "run_times": {"this_property": ["r²SCAN single point with independent-particle optics (20 atoms, 192 k-points, 96-point k-mesh for the optics, 310 bands, k·p interpolation between the k-points): 5.2 min on 4 vCPUs (Intel Xeon)."]}}